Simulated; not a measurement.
{"film": "amorphous InGaZnO₄ of low density (5.53 g/cm³)", "defect": "none", "method": "Plane-wave PAW DFT in VASP 6.6.1, with the potentials In_d, Ga_d_GW, Zn, O and H, at 450 eV, in a periodic amorphous cell of about 72 metal atoms, made self-consistent at the one k-point (¼, ¼, ¼). Each run begins with a rough one in PBEsol, which in a charged cell gives a BRMIX warning, as it starts from neutral atoms. Every run is a single point at a structure that r²SCAN relaxed in our DFT code, in a cell that a learned potential had quenched. The O K edge is the absorption of X-rays by one O's 1s electron, in the dipole approximation, as the mean of three polarisations. The cell is made self-consistent, without spin, with a whole 1s electron or half of one taken from that O and from the cell, in the meta-GGA r²SCAN or LAK. With that density held, the empty levels are found at four special k-points. A line's energy is its level, plus the cost in total energy of the whole hole in the same functional, plus one constant for each method, which puts crystalline ZnO's highest peak at 537.6 eV, the median of seven published spectra, which span 1.1 eV. Lines are Gaussians, 1 eV wide at half height, and there are no vibrations or excitations of a second electron. Everything is for 528 to 548 eV. The edge is where the cross-section first reaches 0.25 Mb, the mean energy is weighted by it, and a peak is a maximum that stands out by 3% of the highest. An initial-state shift is the depth of r²SCAN's 1s level with no hole, less the mean in the perfect cell. The O were drawn at random. In, Ga and Zn count as bonded to O within 2.65, 2.35 and 2.5 Å, and to H within 2.45, 2.2 and 2.25, and H to O within 1.3.", "film's_making": "The film is modelled by 8 cubic, periodic and stoichiometric cells of 168 atoms, with no surface and no hydrogen of their own. A learned potential cooled each from a melt, at 10 K/ps from 1,900 to 700 K, in a swollen box that it then released, which left it less dense, with wider voids. r²SCAN relaxed the cells to zero pressure, though a cube keeps a shear stress of about 1 GPa, and aged them: it put a vacancy (neutral, and +2) or a proton at each O, or a hydride beside each metal atom, relaxed, undid that and relaxed again, and kept any form that was over 0.04 eV lower with no O–O or metal–metal bond. A wider search can still find lower ones. A sputtered or ALD film isn't made so, and its structure may differ.", "known_errors": "At three sites in r²SCAN with a whole hole, a 3×3×3 mesh in place of the four k-points changed the cross-section by 1% on average, and moved the edge and peaks by at most 0.1 eV, though a faint peak can come or go. No larger cell was tried, and no second code has repeated a spectrum.", "lab_check": "Six measured peaks of crystalline β-Ga₂O₃, In₂O₃ and Mg(OH)₂ were compared with our nearest ones. On the scale that we had fixed beforehand, from the highest peaks of ZnO and MgO, r²SCAN's with a whole hole were 1.0 eV off on average, or 30% of the peaks' spacing, which misses our bar of 15%. That matched different peaks of MgO, so after seeing the spectra we set the scale here on ZnO alone. On it the miss is 0.5 eV (15%) with a whole hole in either functional, which is no fresh test. Half a hole does as well on the oxides, but gives no separate first peak in the hydroxide. The heights weren't checked, and we found no measured spectrum of a film like these or of a defect.", "series": "O K edges: perfect cells of amorphous InGaZnO₄ of low density (5.53 g/cm³)", "cell": {"name": "cell 3", "atoms": "In24 Ga24 Zn24 O96", "side_Å": 13.13, "film's_density_g/cm³": 5.53}, "atoms": [{"O": "atom 124", "neighbours_(and_how_many_O_each_metal_has)": "Ga at 1.85 Å (4 O), In at 2.08 Å (5 O), In at 2.09 Å (5 O)", "initial-state_shift_in_r²SCAN_eV": 0.02, "cross-section_in_Mb_at_every_0.5_eV_from_528_eV": {"r²SCAN, whole hole": "0.00 0.00 0.00 0.00 0.00 0.02 0.06 0.15 0.33 0.61 0.80 0.88 0.88 0.86 0.86 0.73 0.64 0.61 0.62 0.67 0.69 0.69 0.70 0.63 0.58 0.52 0.47 0.43 0.41 0.44 0.47 0.49 0.53 0.51 0.45 0.39 0.35 0.32 0.29 0.30 0.33"}, "peaks_in_eV_(and_Mb)": {"r²SCAN, whole hole": "533.7 (0.89), 538.8 (0.70), 544.1 (0.53)", "r²SCAN, half a hole": "534.8 (0.98), 537.2 (0.80), 538.7 (0.83), 544.0 (0.64)", "LAK, whole hole": "533.6 (0.86), 538.8 (0.69), 544.1 (0.52)"}, "edge_eV": {"r²SCAN, whole hole": 531.82, "r²SCAN, half a hole": 531.67, "LAK, whole hole": 531.77}, "mean_energy_eV": {"r²SCAN, whole hole": 538.66, "r²SCAN, half a hole": 538.96, "LAK, whole hole": 538.64}}, {"O": "atom 159", "neighbours_(and_how_many_O_each_metal_has)": "Ga at 1.85 Å (4 O), Zn at 1.89 Å (4 O), In at 2.10 Å (5 O)", "initial-state_shift_in_r²SCAN_eV": -0.26, "cross-section_in_Mb_at_every_0.5_eV_from_528_eV": {"r²SCAN, whole hole": "0.00 0.00 0.00 0.00 0.00 0.01 0.04 0.09 0.20 0.38 0.63 0.82 0.98 1.05 0.93 0.84 0.81 0.76 0.73 0.74 0.71 0.70 0.70 0.64 0.56 0.49 0.45 0.44 0.42 0.37 0.34 0.32 0.32 0.34 0.37 0.36 0.36 0.38 0.39 0.38 0.40"}, "peaks_in_eV_(and_Mb)": {"r²SCAN, whole hole": "534.4 (1.05)", "r²SCAN, half a hole": "535.5 (0.94), 538.5 (0.94)", "LAK, whole hole": "534.3 (1.03)"}, "edge_eV": {"r²SCAN, whole hole": 532.17, "r²SCAN, half a hole": 532.09, "LAK, whole hole": 532.01}, "mean_energy_eV": {"r²SCAN, whole hole": 538.62, "r²SCAN, half a hole": 538.95, "LAK, whole hole": 538.53}}, {"O": "atom 102", "neighbours_(and_how_many_O_each_metal_has)": "Ga at 1.85 Å (4 O), Zn at 2.04 Å (3 O), Zn at 2.05 Å (5 O), In at 2.14 Å (5 O)", "initial-state_shift_in_r²SCAN_eV": 0.62, "cross-section_in_Mb_at_every_0.5_eV_from_528_eV": {"r²SCAN, whole hole": "0.00 0.00 0.00 0.00 0.00 0.00 0.00 0.03 0.07 0.19 0.46 0.79 1.00 1.17 1.33 1.22 0.88 0.64 0.57 0.54 0.58 0.73 0.82 0.81 0.72 0.60 0.56 0.56 0.54 0.52 0.51 0.46 0.37 0.31 0.29 0.29 0.27 0.27 0.28 0.29 0.30"}, "peaks_in_eV_(and_Mb)": {"r²SCAN, whole hole": "535.1 (1.33), 539.1 (0.83)", "r²SCAN, half a hole": "535.3 (1.36), 539.2 (1.01)", "LAK, whole hole": "535.0 (1.31), 539.1 (0.79)"}, "edge_eV": {"r²SCAN, whole hole": 532.64, "r²SCAN, half a hole": 532.53, "LAK, whole hole": 532.57}, "mean_energy_eV": {"r²SCAN, whole hole": 538.65, "r²SCAN, half a hole": 539.02, "LAK, whole hole": 538.61}}, {"O": "atom 153", "neighbours_(and_how_many_O_each_metal_has)": "In at 2.09 Å (6 O), In at 2.09 Å (6 O), In at 2.16 Å (6 O)", "initial-state_shift_in_r²SCAN_eV": -0.41, "cross-section_in_Mb_at_every_0.5_eV_from_528_eV": {"r²SCAN, whole hole": "0.00 0.00 0.00 0.00 0.02 0.06 0.15 0.30 0.54 0.91 1.28 1.29 0.90 0.55 0.46 0.45 0.38 0.32 0.39 0.53 0.71 0.82 0.80 0.71 0.62 0.54 0.51 0.47 0.41 0.40 0.39 0.35 0.31 0.29 0.27 0.29 0.34 0.38 0.39 0.36 0.34"}, "peaks_in_eV_(and_Mb)": {"r²SCAN, whole hole": "533.2 (1.35), 538.6 (0.83), 546.8 (0.39)", "r²SCAN, half a hole": "533.4 (1.48), 538.9 (0.97), 546.7 (0.43)", "LAK, whole hole": "533.2 (1.29), 538.7 (0.78)"}, "edge_eV": {"r²SCAN, whole hole": 531.35, "r²SCAN, half a hole": 531.26, "LAK, whole hole": 531.31}, "mean_energy_eV": {"r²SCAN, whole hole": 538.22, "r²SCAN, half a hole": 538.32, "LAK, whole hole": 538.22}}, {"O": "atom 166", "neighbours_(and_how_many_O_each_metal_has)": "Ga at 1.85 Å (4 O), Zn at 1.87 Å (3 O), Ga at 2.13 Å (5 O), In at 2.28 Å (6 O)", "initial-state_shift_in_r²SCAN_eV": 0.17, "cross-section_in_Mb_at_every_0.5_eV_from_528_eV": {"r²SCAN, whole hole": "0.00 0.00 0.00 0.00 0.00 0.00 0.01 0.03 0.08 0.18 0.35 0.65 1.01 1.18 1.07 0.90 0.80 0.73 0.69 0.70 0.79 0.91 0.91 0.76 0.63 0.59 0.57 0.56 0.52 0.46 0.43 0.43 0.41 0.36 0.33 0.33 0.31 0.29 0.28 0.28 0.32"}, "peaks_in_eV_(and_Mb)": {"r²SCAN, whole hole": "534.5 (1.18), 538.8 (0.93)", "r²SCAN, half a hole": "534.5 (1.08), 538.8 (1.14)", "LAK, whole hole": "534.4 (1.13), 538.7 (0.87)"}, "edge_eV": {"r²SCAN, whole hole": 532.75, "r²SCAN, half a hole": 532.79, "LAK, whole hole": 532.63}, "mean_energy_eV": {"r²SCAN, whole hole": 538.81, "r²SCAN, half a hole": 539.19, "LAK, whole hole": 538.78}}, {"O": "atom 149", "neighbours_(and_how_many_O_each_metal_has)": "Ga at 1.84 Å (4 O), In at 2.09 Å (5 O), In at 2.10 Å (4 O)", "initial-state_shift_in_r²SCAN_eV": 0.42, "cross-section_in_Mb_at_every_0.5_eV_from_528_eV": {"r²SCAN, whole hole": "0.00 0.00 0.00 0.00 0.00 0.00 0.01 0.04 0.17 0.44 0.73 0.81 0.78 0.85 0.98 1.13 1.15 1.11 1.11 0.90 0.71 0.64 0.51 0.40 0.38 0.36 0.31 0.28 0.28 0.30 0.30 0.27 0.26 0.29 0.32 0.33 0.33 0.33 0.31 0.32 0.35"}, "peaks_in_eV_(and_Mb)": {"r²SCAN, whole hole": "533.4 (0.82), 535.7 (1.16)", "r²SCAN, half a hole": "536.9 (1.46)", "LAK, whole hole": "535.7 (1.20)"}, "edge_eV": {"r²SCAN, whole hole": 532.17, "r²SCAN, half a hole": 532.1, "LAK, whole hole": 532.13}, "mean_energy_eV": {"r²SCAN, whole hole": 538.19, "r²SCAN, half a hole": 538.53, "LAK, whole hole": 538.14}}, {"O": "atom 110", "neighbours_(and_how_many_O_each_metal_has)": "Ga at 1.88 Å (4 O), Zn at 1.96 Å (4 O), In at 2.40 Å (6 O), In at 2.41 Å (6 O)", "initial-state_shift_in_r²SCAN_eV": -0.09, "cross-section_in_Mb_at_every_0.5_eV_from_528_eV": {"r²SCAN, whole hole": "0.00 0.00 0.00 0.00 0.00 0.01 0.04 0.14 0.29 0.54 0.90 1.04 0.96 0.89 0.82 0.74 0.69 0.72 0.81 0.79 0.73 0.73 0.72 0.67 0.55 0.49 0.44 0.39 0.38 0.36 0.36 0.35 0.33 0.32 0.32 0.33 0.33 0.32 0.33 0.35 0.36"}, "peaks_in_eV_(and_Mb)": {"r²SCAN, whole hole": "533.5 (1.04), 537.2 (0.82)", "r²SCAN, half a hole": "534.4 (1.06), 538.9 (1.02)", "LAK, whole hole": "533.3 (1.00), 537.0 (0.75)"}, "edge_eV": {"r²SCAN, whole hole": 531.87, "r²SCAN, half a hole": 531.88, "LAK, whole hole": 531.75}, "mean_energy_eV": {"r²SCAN, whole hole": 538.34, "r²SCAN, half a hole": 538.61, "LAK, whole hole": 538.28}}, {"O": "atom 145", "neighbours_(and_how_many_O_each_metal_has)": "Ga at 1.86 Å (4 O), Zn at 1.93 Å (4 O), In at 2.05 Å (5 O)", "initial-state_shift_in_r²SCAN_eV": -0.26, "cross-section_in_Mb_at_every_0.5_eV_from_528_eV": {"r²SCAN, whole hole": "0.00 0.00 0.00 0.00 0.00 0.01 0.04 0.10 0.22 0.42 0.63 0.77 0.80 0.84 0.90 0.93 0.92 0.86 0.84 0.81 0.73 0.66 0.64 0.64 0.63 0.56 0.48 0.46 0.43 0.35 0.34 0.38 0.37 0.34 0.34 0.34 0.34 0.36 0.38 0.39 0.40"}, "peaks_in_eV_(and_Mb)": {"r²SCAN, whole hole": "535.7 (0.93), 543.7 (0.38)", "r²SCAN, half a hole": "537.3 (0.99), 543.3 (0.49)", "LAK, whole hole": "535.2 (0.95), 539.8 (0.61)"}, "edge_eV": {"r²SCAN, whole hole": 532.1, "r²SCAN, half a hole": 532.05, "LAK, whole hole": 531.91}, "mean_energy_eV": {"r²SCAN, whole hole": 538.68, "r²SCAN, half a hole": 539.07, "LAK, whole hole": 538.6}}], "mean_spectrum_of_those_atoms": {"cross-section_in_Mb_at_every_0.5_eV_from_528_eV": {"r²SCAN, whole hole": "0.00 0.00 0.00 0.00 0.00 0.01 0.04 0.11 0.24 0.46 0.72 0.88 0.91 0.92 0.92 0.87 0.78 0.72 0.72 0.71 0.70 0.73 0.73 0.66 0.58 0.52 0.47 0.45 0.42 0.40 0.39 0.38 0.36 0.34 0.34 0.33 0.33 0.33 0.33 0.34 0.35", "r²SCAN, half a hole": "0.00 0.00 0.00 0.00 0.01 0.03 0.07 0.14 0.26 0.44 0.64 0.77 0.84 0.90 0.93 0.94 0.88 0.86 0.87 0.85 0.88 0.93 0.92 0.86 0.76 0.68 0.64 0.60 0.55 0.52 0.49 0.46 0.43 0.42 0.40 0.39 0.38 0.38 0.38 0.39 0.40", "LAK, whole hole": "0.00 0.00 0.00 0.00 0.00 0.02 0.05 0.13 0.27 0.50 0.74 0.87 0.90 0.92 0.90 0.84 0.75 0.70 0.69 0.66 0.67 0.70 0.68 0.62 0.56 0.50 0.46 0.44 0.42 0.40 0.39 0.38 0.35 0.34 0.33 0.32 0.32 0.33 0.33 0.33 0.35"}, "peaks_in_eV_(and_Mb)": {"r²SCAN, whole hole": "534.7 (0.93), 538.7 (0.74)", "r²SCAN, half a hole": "535.3 (0.94), 538.6 (0.94)", "LAK, whole hole": "534.6 (0.93), 538.6 (0.70)"}, "edge_eV": {"r²SCAN, whole hole": 532.03, "r²SCAN, half a hole": 531.97, "LAK, whole hole": 531.95}, "mean_energy_eV": {"r²SCAN, whole hole": 538.52, "r²SCAN, half a hole": 538.83, "LAK, whole hole": 538.48}}, "run_times": ["r²SCAN ground state, with core levels and field gradients, in VASP (168 atoms): 896 s on 16 vCPUs (AMD EPYC).", "r²SCAN single point with a core hole, and its absorption at that density, in VASP, 8 runs (168 atoms): 1,559 to 2,985 s each on 16 vCPUs (AMD EPYC, Intel Xeon).", "r²SCAN single point with half a core hole, and its absorption at that density, in VASP, 8 runs (168 atoms): 2,065 to 2,801 s each on 16 vCPUs (AMD EPYC, Intel Xeon).", "LAK single point with a core hole, and its absorption at that density, in VASP, 8 runs (168 atoms): 2,288 to 3,016 s each on 16 vCPUs (AMD EPYC, Intel Xeon).", "LAK ground state, with core levels and field gradients, in VASP (168 atoms): 662 s on 16 vCPUs (AMD EPYC)."]}